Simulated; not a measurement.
{"formula": "Au2S", "space_group": "Pn-3m", "property": "core-level binding energy in X-ray photoemission", "of": {"line": "Au 4f7/2"}, "method": {"name": "HSE06 without the valence electrons' spin–orbit coupling, with a core electron taken out of one atom in a supercell of 24 atoms, and the valence electrons relaxed (ΔSCF)", "program": "dft", "known_error": "In our tests without moments, this calculation in HSE06 put 15 measured lines of elements past Ti too low by 0.4 to 2.8 eV, so only differences between one element's crystals should be set against measurements."}, "notes": ["The hole leaves the supercell charged. The DFT code adds 0.37 eV for its periodic images, with the electrons' permittivity of 6.8 that it gives in r²SCAN.", "Counted from the valence band's top, an energy tells as much of that top as of the atom's charge, and a spectrum that is counted from the Fermi level would lie higher.", "The energies are the calculation's own, with no measured line to set their scale. In the supercell, the DFT code's search for a lower state of the electrons was off. Satellites, vibrations and surfaces are left out.", "The remaining notes are on the crystal's structure and ground state.", "The gap in r²SCAN is typically 20 to 30% too narrow, by our tests.", "With spin–orbit coupling a gap in r²SCAN is usually too narrow, so it needn't be nearer the real one than the gap without."], "caution": "The crystal's structure or ground state is in some doubt; see the notes after the results.", "values": {"binding_energy_from_the_valence_band_top_eV": 82.06, "counted_from": "the valence band's top"}, "structure": {"origin_choice": 2, "cell": {"a": 5.279}, "sites": [["Au", "4b", 0, 0, 0], ["S", "2a", 0.25, 0.25, 0.25]], "relaxed_in": "r²SCAN", "starting_structure": "a measured one from the Crystallography Open Database"}, "ground_state": {"method": "r²SCAN", "program": "dft", "energy_above_hull_meV_per_atom": 0, "magnetic_order": "none"}, "notes_on_the_results": {"notes": ["The same calculation in plain r²SCAN gives 83.47 eV. Part of that difference is the core's own, and alike in all of the element's crystals.", "The remaining notes are on the crystal's structure and ground state.", "Its volume ends 16% larger than in the measured structure from which it began, which is beyond the usual error."]}, "run_times": {"this_property": ["HSE06 single point (6 atoms, 32 k-points): 12 s on 16 vCPUs (AMD EPYC).", "r²SCAN DFPT permittivity and Born charges with their ground state (6 atoms, 128 k-points, 128-point k-mesh for the field's response in a reduced basis): 41 s on 4 vCPUs (AMD EPYC).", "pydefect, image-charge correction: 2 s on 4 vCPUs (AMD EPYC).", "HSE06 ΔSCF core-level binding energy from a ground state and a spin-polarised core-hole run (24 atoms, 2×2×2 k-mesh): 4.2 min on 16 vCPUs (Intel Xeon).", "r²SCAN single point (6 atoms, 32 k-points): 1 s on 4 vCPUs (AMD EPYC).", "r²SCAN ΔSCF core-level binding energy from a ground state and a spin-polarised core-hole run (24 atoms, 2×2×2 k-mesh): 20 s on 16 vCPUs (Intel Xeon).", "Together these used 79 vCPU-minutes."]}}